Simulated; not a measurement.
{"formula": "PrPdP", "space_group": "P6_3/mmc", "property": "Bader charges", "method": {"name": "r²SCAN, with Bader's analysis of the density", "program": "our DFT code", "known_error": "In our tests on ten compounds of lanthanides with 4f in the core, our DFT code's charge on the lanthanide was 0.03 to 0.08 e higher than VASP's, and no other element's differed by more."}, "notes": ["A Bader charge is not an oxidation state: in a salt it's usually smaller, and in an alloy it also counts how the atoms share the space.", "Our own script averages the atoms' charges, and gives any maximum of the density on a bond between two like atoms of a non-metal or metalloid to those atoms.", "Electrons between the atoms, as in an electride, count as an atom's unless the density has a maximum there.", "The remaining notes are on the crystal's structure and ground state.", "Pr is calculated as trivalent, with its 4f electrons held in the core, so their moment and levels are left out. Its PAW file is pslibrary's, regenerated with an added f projector that was set by agreement with VASP."], "structure": {"cell": {"a": 4.229, "c": 7.975}, "sites": [["Pr", "2a", 0, 0, 0], ["Pd", "2c", "1/3", "2/3", 0.25], ["P", "2d", "1/3", "2/3", 0.75]], "relaxed_in": "r²SCAN", "starting_structure": "a calculated one from the Materials Project"}, "values": {"mean_charges_e": {"Pr": 1.7, "Pd": -0.64, "P": -1.06}, "mean_basin_volumes_Å3": {"Pr": 19.6, "Pd": 20.5, "P": 21.7}}, "ground_state": {"method": "r²SCAN", "program": "our DFT code", "energy_above_hull_meV_per_atom": 0, "magnetic_order_without_4f_moments": "none"}, "run_times": {"this_property": ["Our DFT code, r²SCAN single point with Bader charges (6 atoms, 1,008 k-points): 18 s on 4 vCPUs (AMD EPYC)."]}}